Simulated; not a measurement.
{"formula": "FeGeSe", "space_group": "P2_1/c", "property": "orbital make-up of the electronic states", "method": {"name": "r²SCAN, with Löwdin's projections of the states", "program": "our DFT code", "known_error": "In our tests on 61 crystals, our DFT code and VASP agreed within 0.05 eV on a centre and 1 point on a share nine times in ten, but another choice of orbitals often changes a share by 10 to 60% of itself, and typically moves a centre by 0.1 eV, or by 0.3 for an early metal's d and 0.7 for a metal's p."}, "notes": ["Our DFT code projects the states on free atoms' orbitals, made orthogonal by Löwdin's method, and our own script averages over energy, so counts and shares are approximate.", "A shell's centre is the mean energy of the middle 80% of its filled states, over all its element's atoms, and its marks are the means around their 10% and 90% points. Its count includes its share of the bonds, so a formally empty shell has one too.", "Energies are from the valence-band top, and states are counted down to −12 eV, or −17 for Ge 4s, Ge 4p and Se 4p. A shell may have gaps between its marks, so its centre is a mean and needn't be a level. Weight in a distant band can pull a mark far out, and the centre too.", "The shares of the highest filled and the lowest empty state are means over any states that are degenerate with them. Those within 0.3 eV can differ, since a flatter band nearby can outweigh that state.", "The rest of the states lies in shells that aren't named, such as most elements' outer s, or in no orbital, as between the atoms. Most metals' empty p shells aren't projected on, so their neighbours' counts and shares take in part of that weight.", "These states are calculated without spin–orbit coupling, which would split Se 4p."], "structure": {"cell": {"a": 5.797, "b": 6.03, "c": 6.027, "beta": 118.43}, "sites": [["Fe", "4e", 0.2403, 0.005, 0.4981], ["Ge", "4e", 0.3467, 0.6571, 0.6946], ["Se", "4e", 0.1599, 0.1252, 0.8251]], "relaxed_in": "r²SCAN", "starting_structure": "a calculated one from the Alexandria database"}, "values": {"filled_shells": {"Fe 3d": {"electrons_per_atom": 7.0, "centre_eV": -1.23, "lower_mark_eV": -3.7, "upper_mark_eV": -0.2}, "Ge 4s": {"electrons_per_atom": 1.6, "centre_eV": -7.86, "lower_mark_eV": -10.3, "upper_mark_eV": -3.2}, "Ge 4p": {"electrons_per_atom": 2.5, "centre_eV": -3.13, "lower_mark_eV": null, "upper_mark_eV": -0.6}, "Se 4p": {"electrons_per_atom": 4.3, "centre_eV": -4.1, "lower_mark_eV": -7.3, "upper_mark_eV": -1.4}}, "shares_within_0.3_eV_of_the_valence_band_top_percent": {"Fe 3d": 81, "Se 4p": 8, "Ge 4p": 8, "Ge 4s": 1, "the rest": 2}, "shares_within_0.3_eV_of_the_conduction_band_bottom_percent": {"Fe 3d": 82, "Se 4p": 11, "Ge 4p": 5, "Ge 4s": 1, "the rest": 1}, "shares_of_the_highest_filled_state_percent": {"Fe 3d": 77, "Se 4p": 10, "Ge 4p": 10, "Ge 4s": 1, "the rest": 2}, "shares_of_the_lowest_empty_state_percent": {"Fe 3d": 82, "Se 4p": 10, "Ge 4p": 7, "Ge 4s": 1, "the rest": 1}}, "ground_state": {"method": "r²SCAN", "program": "our DFT code", "energy_above_hull_meV_per_atom": 215, "magnetic_order": "none"}, "notes_on_the_results": {"notes": ["Part of Ge 4p lies far down, among the s bands, which pull its lower mark down to −9.4 eV, so that isn't given as a value.", "The remaining notes are on the crystal's structure and ground state.", "At its size, the gap in r²SCAN is typically 20 to 40% too narrow, by our tests, and can be under half the real one."]}, "run_times": {"this_property": ["Our DFT code, r²SCAN single point with density of states (12 atoms, 180 k-points, 1,089-point k-mesh for the density of states): 32 s on 16 vCPUs (AMD EPYC)."]}}